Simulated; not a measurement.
{"material": "amorphous Ti₉₂Pb₈ oxide", "nominal_atomic_percent": {"O": 65.75, "Pb": 2.74, "Ti": 31.51}, "how_its_cells_were_made": "The learned potential PET-MAD-S 1.6 cooled 6 melts of about 100 atoms (starting temperature 2800 to 3200 K) at 61 to 71 K/ps, with its pressure corrected to DFT's, to 45% of their starting temperature, and then to 300 K in a few ps. VASP, in r²SCAN+rVV10 without spin, then relaxed each glass's atoms and volume at 0 K. Springs kept the hot anions from pairing. So fast a quench leaves more disorder than a real glass has, and the composition may really crystallise or unmix.", "cell": "Number 3 of 5. One cell's values scatter about the glass's.", "atoms_in_the_cell": {"O": 66, "Pb": 2, "Ti": 32}, "structure": {"method": "A learned potential's quench, last relaxed in r²SCAN+rVV10 by our DFT code.", "cubic_cell_side_angstrom": 10.492, "positions_angstrom": {"O": [[7.51, 6.19, 6.85], [2.04, 8.72, 5.07], [10.14, 2.4, 6.83], [7.52, 9.17, 4.55], [9.17, 4.64, 8.15], [7.66, 3.12, 6.33], [4.98, 5.96, 0.38], [0.2, 10.49, 6.05], [1.11, 1.98, 0.64], [3.77, 6.89, 6.88], [8.41, 2.57, 1.85], [5.8, 7.31, 5.21], [8.56, 0.22, 7.61], [6.76, 0.77, 5.99], [4.97, 6.74, 2.75], [1.07, 6.1, 10.02], [4.13, 2.41, 5.07], [2.85, 1.45, 7.68], [0.83, 3.23, 3.46], [10.06, 7.91, 1.13], [0.91, 3.32, 8.94], [5.75, 6.33, 8.42], [5.24, 10.38, 3.85], [0.37, 0.37, 2.54], [8.82, 1.03, 4.44], [4.54, 9.99, 8.71], [9.58, 8.15, 6.27], [0.61, 0.46, 8.45], [8.5, 3.8, 3.93], [6.69, 4.01, 9.76], [2.31, 6.83, 1.94], [7.34, 5.17, 2.23], [2.03, 1.18, 4.95], [2.8, 4.22, 1.1], [6.85, 8.71, 7.35], [4.28, 3.06, 9.8], [6.28, 4.86, 4.78], [6.57, 8.24, 10.01], [9.61, 4.52, 0.76], [6.08, 1.94, 1.36], [8.81, 2.35, 9.76], [5.59, 1.71, 7.72], [1.86, 9.52, 0.57], [9.53, 0.22, 0.32], [10.2, 8.81, 3.61], [6.88, 0.48, 9.7], [9.99, 4.86, 5.66], [1.77, 3.4, 6.21], [3.23, 1.97, 2.51], [6.42, 2.23, 4.07], [1.21, 5.81, 7.3], [7.42, 7.54, 2.08], [3.2, 5.17, 8.92], [5.03, 3.98, 2.27], [2.66, 10.12, 3.09], [5.18, 4.19, 7.02], [3.6, 0.84, 0.22], [8.17, 6.19, 10.15], [3.01, 7.74, 9.82], [7.86, 10.37, 2.15], [3.01, 4.89, 3.92], [9.13, 8.36, 8.82], [8.26, 6.55, 4.5], [10.05, 5.67, 2.76], [1.37, 8.4, 7.88], [4.73, 8.95, 1.18]], "Pb": [[0.63, 6.76, 4.64], [4.19, 8.91, 5.95]], "Ti": [[5.84, 7.51, 1.04], [9.58, 9.59, 2.01], [0.25, 4.28, 7.27], [8.47, 4.26, 9.75], [7.85, 7.91, 5.8], [8.68, 1.43, 6.15], [1.02, 9.96, 4.34], [8.86, 6.3, 1.46], [2.41, 6.87, 8.14], [5.52, 5.93, 6.58], [1.25, 1.44, 6.75], [9.81, 3.8, 2.63], [7.84, 1.16, 0.58], [7.13, 0.3, 3.94], [4.17, 1.39, 8.82], [6.89, 3.35, 2.7], [6.58, 6.35, 3.64], [1.92, 4.47, 10.0], [3.65, 5.46, 2.32], [1.99, 0.62, 1.58], [6.76, 0.03, 7.91], [3.79, 0.87, 3.91], [5.81, 2.64, 5.98], [5.13, 4.9, 9.38], [2.34, 3.26, 4.53], [4.41, 2.65, 1.14], [1.47, 7.57, 0.6], [7.56, 7.4, 8.81], [3.72, 9.41, 10.29], [8.21, 4.79, 5.57], [10.27, 9.24, 7.68], [10.49, 1.56, 9.77]]}}, "density": {"method": "The volume that VASP's r²SCAN+rVV10 gave after the learned potential's quench.", "known_error": "It was 4% from the measured density (root mean square) in 45 oxide glasses and dense films.", "g_per_cm3": 4.32}, "thermal_conductivity": {"method": "Calculated by the harmonic theory of Allen and Feldman, in r²SCAN+rVV10 without spin, by our plane-wave PAW DFT code. That relaxed the cell's atoms again at its volume, to 0.003 eV/Å, and found its force constants by perturbation theory, at 500 eV and Γ. They were interpolated to 4×4×4 wavevectors, with the long-ranged forces of the Born charges. A mode's diffusivity sums its couplings to the others by the heat flux, and we gave that sum's delta function a Gaussian's standard deviation of 1.2 meV, which is four spacings of the lower half of the modes. The modes have Bose–Einstein statistics, and the structure is frozen at every temperature. Anharmonicity, the long free paths of sound waves, any electrons' heat and a film's interfaces are left out.", "known_error": "It usually reads low, and it failed its check on films. For about 55 bulk oxide glasses at room temperature, it gave a median 0.8 of the measured value, and 0.65 to 1.1 for eight in ten. About a quarter of those were measured as diffusivities, which we multiplied by our own heat capacities. For 19 oxide and nitride films the median was 0.8 too, but that range was 0.5 to 1.6, and it predicted the changes between one laboratory's films no better than assuming none. In–Zn and In–Ga–Zn oxides read 0.45 to 0.75, and no oxide of Hf or Zr could be checked. Other temperatures are nearly unchecked, and the cold values can be much lower still, as Si₃N₄'s was at 100 K.", "at_300_k_w_per_m_k": 1.07, "along_x_y_and_z_at_300_k_w_per_m_k": [1.1, 1.01, 1.11], "by_temperature_w_per_m_k": {"100 K": 0.47, "150 K": 0.697, "200 K": 0.866, "250 K": 0.987, "300 K": 1.07, "400 K": 1.18, "500 K": 1.25, "600 K": 1.28}}, "dielectric_response": {"method": "Perturbation theory in r²SCAN+rVV10 by our DFT code, on a shifted 2×2×2 mesh, with the ions' part from the harmonic modes at Γ. One soft mode can dominate that part in a cell.", "known_error": "These weren't themselves checked against measurements. In 356 oxide cells both constants were a median 2% above those of a method in VASP, whose static constant erred by about 25% against measured oxides. That one was 1.6 to 1.8 times too high for five of nine films with much La or Zr, and only 0.4 to 0.6 of the four highest measured constants, those of Nb₂O₅, SrTa₂O₆, LaLuO₃ and a bismuth borate.", "electronic_dielectric_constant": 5.62, "static_dielectric_constant": 30.4, "mean_born_charges_e": {"O": -2.67, "Pb": 3.48, "Ti": 5.29}}, "notes_on_the_results": {"remarks": ["One melt gave no relaxation. The relaxation stalled."]}, "run_times": ["r²SCAN+rVV10 relaxation, perturbation theory with a field and Allen–Feldman sums in our DFT code (100 atoms): 515 s on 16 vCPUs (AMD EPYC)."]}